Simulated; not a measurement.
{"formula": "CrGeTe3", "space_group": "R-3", "property": "band gap and magnetic moments under pressure", "method": {"name": "r²SCAN+rVV10, from cells of slightly less and more volume with the shape and atoms relaxed, at 0 K", "program": "dft", "known_error": "In our tests of r²SCAN on nine mostly stiff crystals without moments, the gap's dE/d ln V was on average 1.0 eV from the measured one and its dE/dP 7 meV per GPa, though a soft crystal's error per GPa can be many times that, and those tests say nothing of a magnet's slopes."}, "notes": ["Its molecules, chains or layers are only weakly bound to one another, so the modulus, and any slope per GPa, is rough.", "The slopes leave out spin–orbit coupling, which can change them.", "The remaining notes are on the crystal's structure and ground state.", "Without a U, the gap in r²SCAN+rVV10 of a compound with moments on an open d shell can be several times too narrow.", "With spin–orbit coupling a gap in r²SCAN+rVV10 is usually too narrow, so it needn't be nearer the real one than the gap without.", "r²SCAN+rVV10 can choose the wrong magnetic order, or give one to a crystal that really has none."], "caution": "Some of these results are doubtful; see the notes after them.", "values": {"gap_slope_with_pressure_meV_per_GPa": null, "gap_slope_with_log_volume_eV": null, "least_direct_gap_slope_with_log_volume_eV": 0.55, "log_moment_slope_with_log_volume": 0.26, "hydrostatic_bulk_modulus_GPa": 24.6}, "measured": ["Measured: bulk modulus 48 GPa (298 K, Birch-Murnaghan fit with pressure derivative 4, high-pressure XRD)."], "structure": {"cell": {"a": 6.875, "c": 20.768}, "sites": [["Cr", "6c", 0, 0, 0.1658], ["Ge", "6c", 0, 0, 0.4427], ["Te", "18f", -0.0029, 0.3671, 0.583]], "relaxed_in": "r²SCAN+rVV10", "starting_structure": "a measured one from the Crystallography Open Database"}, "ground_state": {"method": "r²SCAN+rVV10", "program": "dft", "energy_above_hull_meV_per_atom": 0, "band_gap_eV": 0.59, "band_gap_with_spin_orbit_eV": 0.36, "magnetic_order": "ferromagnetic"}, "notes_on_the_results": {"notes": ["With 2% less and more volume (steps of 0.02 in ln V), and the shape and atoms relaxed, in the same magnetic order, the pressure changes by +0.54 and −0.44 GPa, which is a bulk modulus of 24.6 GPa. Each 1% of volume changes a by 0.12% and c by 0.76%.", "The r²SCAN+rVV10 gap changes by −67 meV when squeezed and by +7 meV when stretched. Those make no single slope, as the top of the valence bands moves to another k-point when squeezed. The squeezed side alone gives a dE/d ln V of 3.37 eV and the stretched side 0.35, and neither counts as a result.", "The least direct gap changes by −10 meV when squeezed and by +12 meV when stretched, so its dE/d ln V is 0.55 eV and its dE/dP is −22.3 meV per GPa.", "The integral of the spin density's size, which is 0.82 μB per atom, changes by −0.53% when squeezed and by +0.49% when stretched, so d ln m/d ln V is 0.26. The net moment doesn't change.", "A slope of under 1 eV in the volume is within the method's error, so even its sign is unsure."]}, "run_times": {"this_property": ["r²SCAN+rVV10 relaxation in a fixed cell, 5 runs (10 atoms, 196 k-points, spin-polarised): from 15 s (1 step) to 28 s (4 steps) on 16 vCPUs (AMD EPYC), summing to 1.8 min.", "r²SCAN+rVV10 single point with band energies, 3 runs (10 atoms, 196 k-points, bands at 40 k-points, spin-polarised): 12 to 23 s each on 16 vCPUs, summing to 57 s.", "Together these used 43 vCPU-minutes."]}}